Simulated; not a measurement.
{"material": "ZrO2 with La on 6.25% of the cation sites and Ta on 6.25% of the cation sites, as a (001) film at 0% biaxial strain", "series": ["Fluorite oxides with 2 La on cation sites and 2 Ta on cation sites, in a cell of 32 formula units, as a (001) film at 0% strain: the host changes", "ZrO2 with 2 X on cation sites and 2 Ta on cation sites, in a cell of 32 formula units, as a (001) film at 0% strain: the element X changes", "ZrO2 with 2 La on cation sites and 2 Ta on cation sites, in a cell of 32 formula units, as a (001) film: the strain changes"], "method": "Plane-wave PAW DFT in our DFT code, with static nuclei, in a neutral periodic cell of 32 formula units, Zr28La2Ta2O64. Structures were searched with the learned potential PET-MAD, which also proposed the steps, and relaxed on r²SCAN+rVV10's forces at the k-point (¼, ¼, ¼). Values in r²SCAN, PBEsol and LDA are each relaxed again in that functional, on its own lattice, and HSE06's are single points on the r²SCAN+rVV10 structures. Energies, gaps and charges are taken on four k-points that include Γ, after a search for lower electronic states, which also tries spin in the main method, and in the others if the gap is narrow. A gap is between the last filled and the first empty level there, a defect's included. The smooth cutoff is centred at 570 eV, or 510 eV in HSE06. The film is a bulk cell with no surfaces, whose plane is held at this strain from the same composition's stress-free polar phase (positive is tensile). It can stretch and shear out of that plane. The polar phase's long axis is a, its polar and spacer layers alternate along b, and its polar axis is c. Space groups are those of the pure oxides. Each phase was tested for a plateau by relaxing its atoms further, towards 0.001 eV/Å, and then its cell if they moved, and any fall of over 0.5 meV per formula unit was kept. The cations are in one fixed quasi-random arrangement. Coordinations are Hoppe's effective ones, with their weighted bond lengths. The search for the tetragonal phase leans against forms in which Hf and Zr lose their eighth bond, and of two searches for a sevenfold phase, one that keeps it whole is preferred to one that half collapses. Each rival phase is clamped to the same plane, in the lowest of the orientations that fit it best. The polar phase has the film's named orientation, and is listed again in its own lowest one, which is the fair match for its rivals. Lattices are in the first one's axes. The orientations that are tried follow the pure phase's shape and symmetry, so with dopants or vacancies an untried one can lie lower. The other methods keep the main one's orientations, which needn't be their lowest, as the functionals differ in how far they favour a denser one. A phase that wasn't found may last in an orientation that fits less well. Two cells' levels are lined up by the mean electrostatic potential at their O atoms. There is no vibrational, surface or interface energy.", "known_errors": ["The checks against measurements give mean differences, for r²SCAN+rVV10 unless another method is named. Our marks were set beforehand. A value's is in brackets, and changes between compositions or stresses have to be within 50% of their size, with 80% going the right way.", "The polar phase's lattice constants, against measured ones of HfO2 with Ce, Y or Zr and of ZrO2: 0.6% off on 16 values (mark 1%). This met our marks.", "The HSE06 gap, against a film of Hf0.5Zr0.5O2: 6% too high on 1 value (mark 10%). This met our marks.", "The tetragonal phase's energy over the monoclinic's at 0 K, against the heats of that change in hot HfO2 and ZrO2: 28% too high on 2 values (mark 30%); the change is 98% off. This missed our marks.", "Whether the dopants with which one lab found a high remanent polarisation (Y, La, Sr, Ba, Nd, Sm and Er) favour polar over monoclinic HfO2, at 6.25%, more than those with a low one (Al, Ga, In, Mg, Co and Ni): 42 of 42 pairs go the right way. This met our marks. The order within either group wasn't tested.", "Which way HfO2's phases move with more Y, Sr, Ba, Mg or Ce, against experiment: 5 of 6 go the right way. This met our marks. The wrong one is Mg's.", "Other dopants weren't checked, nor the effects of vacancies or strain.", "VASP's r²SCAN+rVV10 differs by 6% on 23 energies (of 36 meV per formula unit on average).", "In undoped crystals, on 33 energies (of 47 meV per formula unit on average), the differences from the RPA are 6% for r²SCAN+rVV10, 33% for r²SCAN, 13% for PBEsol, 35% for LDA and 50% for HSE06.", "A doped cell's stress-free phases are searched twice, the second time harder. So a lower form may remain.", "Another quasi-random arrangement of the dopants changed 84 energies between phases by 24% on average, and 28 meV per formula unit at most."], "energy_over_the_polar_phase_meV_per_formula_unit": {"monoclinic (P2₁/c)": {"r²SCAN+rVV10": -12.5, "r²SCAN": -25.3, "PBEsol": -29.3, "LDA": -16.5, "HSE06": -34.6, "methods_agree_on_the_sign": "yes"}, "antipolar orthorhombic (Pbca)": {"r²SCAN+rVV10": -13.0, "r²SCAN": -8.0, "PBEsol": -10.2, "LDA": -12.9, "HSE06": -5.2, "methods_agree_on_the_sign": "yes"}, "tetragonal (P4₂/nmc)": {"r²SCAN+rVV10": 11.4, "r²SCAN": 11.5, "PBEsol": 13.2, "LDA": 4.9, "HSE06": 13.8, "methods_agree_on_the_sign": "yes"}, "best-oriented polar": {"r²SCAN+rVV10": 0.0, "r²SCAN": 0.0, "PBEsol": 0.0, "LDA": 0.0, "HSE06": 0.0, "methods_agree_on_the_sign": "too close to tell"}}, "lowest_of_these": {"r²SCAN+rVV10": "antipolar or monoclinic (within 2 meV)", "r²SCAN": "monoclinic", "PBEsol": "monoclinic", "LDA": "monoclinic", "HSE06": "monoclinic"}, "changes": {"from": "ZrO2 with La on 6.25% of the cation sites and Ta on 6.25% of the cation sites, stress-free", "the monoclinic (P2₁/c) phase's energy over that of the polar phase in the film's named orientation, in meV per formula unit": {"r²SCAN+rVV10": 3.7, "r²SCAN": 6.7, "PBEsol": 5.2, "LDA": 4.1, "HSE06": 7.3, "methods_agree_on_the_sign": "yes"}, "the antipolar orthorhombic (Pbca) phase's energy over that of the polar phase in the film's named orientation, in meV per formula unit": {"r²SCAN+rVV10": 1.6, "r²SCAN": 2.1, "PBEsol": 1.4, "LDA": 1.2, "HSE06": 2.2, "methods_agree_on_the_sign": "too close to tell"}, "the tetragonal (P4₂/nmc) phase's energy over that of the polar phase in the film's named orientation, in meV per formula unit": {"r²SCAN+rVV10": 3.8, "r²SCAN": 2.0, "PBEsol": 5.2, "LDA": 10.7, "HSE06": 1.7, "methods_agree_on_the_sign": "too close to tell"}, "the polar phase's gap, in eV": {"r²SCAN+rVV10": -0.01, "r²SCAN": 0.0, "PBEsol": 0.0, "LDA": 0.0, "HSE06": 0.0, "methods_agree_on_the_sign": "too close to tell"}, "the polar phase's last filled and first empty levels, in eV": {"HSE06": [0.0, 0.0]}}, "phases": {"polar orthorhombic (Pca2₁)": {"search": "PET-MAD relaxed 17 starts, of which 17 kept this phase, and r²SCAN+rVV10 refined 1.", "r²SCAN+rVV10": {"a_b_c_A": [5.29, 5.097, 5.116], "angles_deg": [89.5, 89.7, 90.0], "volume_per_cation_site_A3": 34.48, "by_element": {"La": {"coordination": 6.9, "bond_A": 2.376, "bader_charge_e": 2.15}, "Zr": {"coordination": 6.7, "bond_A": 2.148, "bader_charge_e": 2.69}, "Ta": {"coordination": 6.5, "bond_A": 2.044, "bader_charge_e": 3.03}, "O": {"coordination": 3.3, "bond_A": 2.144, "bader_charge_e": -1.34}}, "mean_anion_shifts_from_fluorite_A": {"tetragonal_along_a": 0.354, "polar_along_c": 0.279, "antipolar_along_c": 0.271}, "mean_stress_in_the_plane_GPa": 0.0, "rms_shift_from_the_pure_phase_A": 0.11}, "r²SCAN": {"a_b_c_A": [5.309, 5.108, 5.131], "angles_deg": [89.5, 89.7, 90.0]}, "PBEsol": {"a_b_c_A": [5.276, 5.086, 5.104], "angles_deg": [89.5, 89.7, 90.0]}, "LDA": {"a_b_c_A": [5.23, 5.052, 5.065], "angles_deg": [89.5, 89.6, 90.0]}, "gap_eV": {"r²SCAN+rVV10": 4.1, "r²SCAN": 4.12, "PBEsol": 3.6, "LDA": 3.59, "HSE06": 5.22}}, "monoclinic (P2₁/c)": {"search": "PET-MAD relaxed 19 starts, of which 19 kept this phase, and r²SCAN+rVV10 refined 3.", "r²SCAN+rVV10": {"a_b_c_A": [5.29, 5.097, 5.287], "angles_deg": [98.2, 89.9, 90.0], "volume_per_cation_site_A3": 35.28, "by_element": {"La": {"coordination": 6.7, "bond_A": 2.355, "bader_charge_e": 2.14}, "Zr": {"coordination": 6.7, "bond_A": 2.143, "bader_charge_e": 2.68}, "Ta": {"coordination": 6.5, "bond_A": 2.045, "bader_charge_e": 3.03}, "O": {"coordination": 3.3, "bond_A": 2.141, "bader_charge_e": -1.33}}, "mean_stress_in_the_plane_GPa": -0.9}, "r²SCAN": {"a_b_c_A": [5.309, 5.108, 5.332], "angles_deg": [98.4, 89.9, 90.0]}, "PBEsol": {"a_b_c_A": [5.276, 5.086, 5.304], "angles_deg": [98.7, 89.9, 90.0]}, "LDA": {"a_b_c_A": [5.23, 5.052, 5.247], "angles_deg": [98.6, 89.9, 90.0]}, "gap_eV": {"r²SCAN+rVV10": 4.03, "r²SCAN": 4.01, "PBEsol": 3.48, "LDA": 3.49, "HSE06": 5.12}, "last_filled_and_first_empty_levels'_shifts_from_the_polar_phase_eV": {"HSE06": [-0.05, -0.14]}}, "antipolar orthorhombic (Pbca)": {"search": "PET-MAD relaxed 18 starts, of which 18 kept this phase, and r²SCAN+rVV10 refined 2.", "r²SCAN+rVV10": {"a_b_c_A": [5.29, 5.097, 5.068], "volume_per_cation_site_A3": 34.16, "by_element": {"La": {"coordination": 6.9, "bond_A": 2.379, "bader_charge_e": 2.15}, "Zr": {"coordination": 6.8, "bond_A": 2.151, "bader_charge_e": 2.69}, "Ta": {"coordination": 6.8, "bond_A": 2.054, "bader_charge_e": 3.04}, "O": {"coordination": 3.3, "bond_A": 2.147, "bader_charge_e": -1.34}}, "mean_stress_in_the_plane_GPa": -0.1}, "r²SCAN": {"a_b_c_A": [5.309, 5.108, 5.079]}, "PBEsol": {"a_b_c_A": [5.276, 5.086, 5.058]}, "LDA": {"a_b_c_A": [5.23, 5.052, 5.023]}, "gap_eV": {"r²SCAN+rVV10": 4.02, "r²SCAN": 4.01, "PBEsol": 3.51, "LDA": 3.51, "HSE06": 5.13}, "last_filled_and_first_empty_levels'_shifts_from_the_polar_phase_eV": {"HSE06": [-0.06, -0.15]}}, "tetragonal (P4₂/nmc)": {"search": "PET-MAD relaxed 18 starts, of which 18 kept this phase, and r²SCAN+rVV10 refined 4.", "r²SCAN+rVV10": {"a_b_c_A": [5.29, 5.097, 5.114], "volume_per_cation_site_A3": 34.47, "by_element": {"La": {"coordination": 7.8, "bond_A": 2.414, "bader_charge_e": 2.16}, "Zr": {"coordination": 6.4, "bond_A": 2.145, "bader_charge_e": 2.69}, "Ta": {"coordination": 5.0, "bond_A": 1.955, "bader_charge_e": 3.0}, "O": {"coordination": 3.1, "bond_A": 2.137, "bader_charge_e": -1.34}}, "mean_stress_in_the_plane_GPa": 0.2, "rms_shift_from_the_pure_phase_A": 0.17, "share_of_Hf_and_Zr_with_eight_bonds_of_those_that_vacancies_allow": 0.96}, "r²SCAN": {"a_b_c_A": [5.309, 5.108, 5.131], "angles_deg": [89.9, 90.6, 90.0]}, "PBEsol": {"a_b_c_A": [5.276, 5.086, 5.098]}, "LDA": {"a_b_c_A": [5.23, 5.052, 5.051], "angles_deg": [90.0, 89.9, 90.0]}, "gap_eV": {"r²SCAN+rVV10": 4.4, "r²SCAN": 4.43, "PBEsol": 3.88, "LDA": 3.81, "HSE06": 5.53}, "last_filled_and_first_empty_levels'_shifts_from_the_polar_phase_eV": {"HSE06": [-0.16, 0.15]}}, "best-oriented polar": {"search": "PET-MAD relaxed 18 starts, of which 18 kept this phase, and r²SCAN+rVV10 refined 2.", "r²SCAN+rVV10": {"a_b_c_A": [5.29, 5.097, 5.116], "angles_deg": [89.5, 89.7, 90.0], "volume_per_cation_site_A3": 34.48, "by_element": {"La": {"coordination": 6.9, "bond_A": 2.376, "bader_charge_e": 2.15}, "Zr": {"coordination": 6.7, "bond_A": 2.148, "bader_charge_e": 2.69}, "Ta": {"coordination": 6.5, "bond_A": 2.044, "bader_charge_e": 3.03}, "O": {"coordination": 3.3, "bond_A": 2.144, "bader_charge_e": -1.34}}, "mean_stress_in_the_plane_GPa": 0.0}, "r²SCAN": {"a_b_c_A": [5.309, 5.108, 5.131], "angles_deg": [89.5, 89.7, 90.0]}, "PBEsol": {"a_b_c_A": [5.276, 5.086, 5.104], "angles_deg": [89.5, 89.7, 90.0]}, "LDA": {"a_b_c_A": [5.23, 5.052, 5.065], "angles_deg": [89.5, 89.6, 90.0]}, "gap_eV": {"r²SCAN+rVV10": 4.1, "r²SCAN": 4.12, "PBEsol": 3.6, "LDA": 3.59, "HSE06": 5.22}, "last_filled_and_first_empty_levels'_shifts_from_the_polar_phase_eV": {"HSE06": [0.0, 0.0]}}, "non-polar orthorhombic (Pbcn)": {"not_found": "It wasn't found without stress, so it wasn't tried as a film."}}, "r²SCAN+rVV10_structure_of_the_polar_phase": {"cell_A": [[10.581, 0.0, 0.0], [0.0, 10.194, 0.0], [0.055, 0.092, 10.231]], "fractional_positions": {"La": "0.0062 0.0016 0.0039; 0.5068 0.4994 0.5015", "Zr": "0.0160 0.0080 0.5010; 0.9865 0.2460 0.2532; 0.9867 0.2431 0.7491; 0.0140 0.5089 0.9999; 0.0161 0.5080 0.4997; 0.9834 0.7405 0.2545; 0.9826 0.7388 0.7450; 0.2375 0.0092 0.2495; 0.2357 0.0105 0.7491; 0.2635 0.2416 0.9969; 0.2653 0.2367 0.4961; 0.2349 0.5090 0.7523; 0.2697 0.7418 0.9983; 0.2640 0.7472 0.5031; 0.5166 0.0085 0.0007; 0.5149 0.0074 0.4975; 0.4871 0.2393 0.2471; 0.4841 0.2379 0.7525; 0.5147 0.5073 0.0003; 0.4867 0.7432 0.2489; 0.7361 0.0116 0.2507; 0.7369 0.0091 0.7511; 0.7651 0.2482 0.0031; 0.7692 0.2400 0.5018; 0.7362 0.5120 0.2484; 0.7356 0.5079 0.7508; 0.7650 0.7401 0.9969; 0.7639 0.7425 0.4990", "Ta": "0.2335 0.5107 0.2477; 0.4858 0.7442 0.7503", "O": "0.1396 0.1543 0.1339; 0.1182 0.1433 0.3771; 0.1342 0.1425 0.6240; 0.1276 0.1557 0.8689; 0.0716 0.4194 0.1872; 0.1914 0.4131 0.4183; 0.0725 0.4088 0.6765; 0.1850 0.4137 0.9312; 0.1429 0.6409 0.1285; 0.1138 0.6411 0.3745; 0.1361 0.6416 0.6240; 0.1145 0.6426 0.8753; 0.0791 0.9022 0.2019; 0.1871 0.9122 0.4375; 0.0703 0.9067 0.6796; 0.1960 0.9025 0.9209; 0.3846 0.1143 0.1235; 0.3675 0.0920 0.3749; 0.3841 0.1080 0.6244; 0.3678 0.1043 0.8760; 0.3147 0.3573 0.1814; 0.4290 0.3146 0.4199; 0.3247 0.3511 0.6676; 0.4309 0.3411 0.9302; 0.3836 0.6037 0.1285; 0.3489 0.6156 0.3650; 0.3822 0.6242 0.6401; 0.3694 0.6094 0.8766; 0.3270 0.8482 0.1679; 0.4370 0.8356 0.4308; 0.3268 0.8457 0.6821; 0.4435 0.8370 0.9197; 0.6340 0.1438 0.1240; 0.6162 0.1409 0.3730; 0.6350 0.1385 0.6251; 0.6119 0.1438 0.8771; 0.5675 0.4088 0.1806; 0.6961 0.4002 0.4190; 0.5767 0.4019 0.7013; 0.6851 0.4164 0.9375; 0.6324 0.6434 0.1219; 0.6256 0.6547 0.3686; 0.6330 0.6547 0.6357; 0.6107 0.6487 0.8728; 0.5712 0.9098 0.1794; 0.6841 0.9125 0.4322; 0.5646 0.9019 0.6849; 0.6866 0.9132 0.9312; 0.8746 0.1227 0.1377; 0.8685 0.1069 0.3794; 0.8883 0.1062 0.6276; 0.8545 0.1218 0.8692; 0.8266 0.3545 0.1743; 0.9424 0.3382 0.4324; 0.8221 0.3444 0.6756; 0.9390 0.3409 0.9307; 0.8865 0.6139 0.1238; 0.8674 0.6050 0.3754; 0.8831 0.6064 0.6225; 0.8641 0.5962 0.8751; 0.8258 0.8513 0.1689; 0.9325 0.8398 0.4300; 0.8175 0.8448 0.6747; 0.9245 0.8225 0.9135"}}, "run_times": ["one phase's search with PET-MAD, and its r²SCAN+rVV10 relaxations in our DFT code, 10 runs (96 atoms): 84 to 600 s each on 8 vCPUs (AMD EPYC).", "tighter r²SCAN+rVV10 relaxations of the phases in our DFT code, 6 runs (96 atoms): 54 to 202 s each on 8 vCPUs (AMD EPYC 9755, Intel Xeon).", "one phase's r²SCAN+rVV10 relaxations in our DFT code as a clamped film, with starts and steps from PET-MAD, 5 runs (96 atoms): 173 to 639 s each on 8 vCPUs (AMD EPYC, AMD EPYC 9755, Intel Xeon).", "r²SCAN+rVV10 single points in our DFT code, with a search for lower electronic states and Bader charges (96 atoms): 2,250 s on 8 vCPUs (AMD EPYC).", "the phases, bands and saddle relaxed again in r²SCAN, in our DFT code, with steps from PET-MAD (96 atoms): 2,890 s on 8 vCPUs (AMD EPYC 9755).", "tighter r²SCAN relaxations of the phases in our DFT code (96 atoms): 420 s on 8 vCPUs (AMD EPYC 9755).", "r²SCAN single points in our DFT code, with a search for lower electronic states (96 atoms): 1,350 s on 8 vCPUs (AMD EPYC 9755).", "the phases, bands and saddle relaxed again in PBEsol, in our DFT code, with steps from PET-MAD (96 atoms): 2,635 s on 8 vCPUs (AMD EPYC).", "tighter PBEsol relaxations of the phases in our DFT code (96 atoms): 312 s on 8 vCPUs (AMD EPYC 9755).", "PBEsol single points in our DFT code, with a search for lower electronic states (96 atoms): 350 s on 8 vCPUs (Intel Xeon).", "the phases, bands and saddle relaxed again in LDA, in our DFT code, with steps from PET-MAD (96 atoms): 2,329 s on 8 vCPUs (AMD EPYC).", "tighter LDA relaxations of the phases in our DFT code (96 atoms): 221 s on 8 vCPUs (AMD EPYC 9755).", "LDA single points in our DFT code, with a search for lower electronic states (96 atoms): 221 s on 8 vCPUs (AMD EPYC 9755).", "HSE06 single points in our DFT code, with a search for lower electronic states (96 atoms): 70 s on one H100."]}